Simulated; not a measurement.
{"formula": "C15H14Cl2CuN6O2", "space_group": "P-1", "property": "Bader charges", "method": {"name": "r²SCAN+rVV10, with Bader's analysis of the density", "program": "our DFT code", "known_error": "In our tests on over 100 crystals, our DFT code's and VASP's mean charges of an element differed by 0.01 e in the median, and by about 0.3 e at most, in perchlorates, where our DFT code's match a calculation with all the electrons."}, "notes": ["Sites are numbered by element in the order of the structure's list, and are given only where an element's atoms differ by 0.05 e or more.", "A Bader charge is not an oxidation state: in a salt it's usually smaller, and in an alloy it also counts how the atoms share the space.", "Our own script averages the atoms' charges, and gives any maximum of the density on a bond between two like atoms of a non-metal or metalloid to those atoms.", "The remaining notes are on the crystal's structure and ground state.", "Without a U, the gap in r²SCAN+rVV10 of a compound with moments on an open d shell can be several times too narrow.", "r²SCAN+rVV10 can choose the wrong magnetic order, or give one to a crystal that really has none."], "caution": "The crystal's structure or ground state is in some doubt; see the notes after the results.", "values": {"mean_charges_e": {"Cu": 1.05, "C": 0.16, "O": -0.67, "N": -0.34, "H": 0.08, "Cl": -0.6}, "charges_of_unlike_sites_e": {"C1": 0.37, "C2": 0.03, "C3": 0.43, "C4": 0.37, "C5": 0.4, "C6": 0.02, "C7": -0.02, "C8": 0.0, "C9": 0.03, "C10": 0.45, "C11": 0.0, "C12": -0.02, "C13": 0.36, "C14": -0.03, "C15": -0.02, "N1": -0.04, "N2": -0.67, "N3": -0.29, "N4": -0.65, "N5": -0.05, "N6": -0.31, "H1": 0.1, "H2": 0.07, "H3": 0.05, "H4": 0.05, "H5": 0.09, "H6": 0.11, "H7": 0.06, "H8": 0.08, "H9": 0.1, "H10": 0.1, "H11": 0.05, "H12": 0.05, "H13": 0.09, "H14": 0.08, "Cl1": -0.57, "Cl2": -0.63}, "mean_basin_volumes_Å3": {"Cu": 11.6, "C": 10.1, "O": 13.1, "N": 11.4, "H": 6.3, "Cl": 30.9}}, "structure": {"cell": {"a": 9.342, "b": 9.38, "c": 11.768, "alpha": 95.6, "beta": 105.01, "gamma": 118.98}, "sites": [["Cu", "2i", 0.0001, 0.0875, 0.1322], ["C", "2i", 0.1187, 0.7465, 0.3512], ["C", "2i", 0.1893, 0.863, 0.4757], ["C", "2i", 0.2039, 0.7377, 0.9108], ["C", "2i", 0.2078, 0.6075, 0.8444], ["C", "2i", 0.2778, 0.8132, 0.5761], ["C", "2i", 0.3116, 0.4463, 0.5442], ["C", "2i", 0.313, 0.3059, 0.5682], ["C", "2i", 0.3335, 0.8391, 0.0245], ["C", "2i", 0.3393, 0.5733, 0.8834], ["C", "2i", 0.4032, 0.3827, 0.2882], ["C", "2i", 0.4055, 0.5267, 0.2639], ["C", "2i", 0.4515, 0.3194, 0.6628], ["C", "2i", 0.4561, 0.601, 0.6191], ["C", "2i", 0.4657, 0.8078, 0.063], ["C", "2i", 0.4696, 0.6787, 0.9937], ["O", "2i", 0.013, 0.4199, 0.6422], ["O", "2i", 0.4249, 0.8227, 0.5478], ["N", "2i", 0.0184, 0.3766, 0.2613], ["N", "2i", 0.0631, 0.7408, 0.8411], ["N", "2i", 0.0651, 0.5423, 0.7412], ["N", "2i", 0.2809, 0.2136, 0.237], ["N", "2i", 0.338, 0.126, 0.2901], ["N", "2i", 0.4947, 0.2354, 0.3746], ["H", "2i", 0.0553, 0.7859, 0.2809], ["H", "2i", 0.0844, 0.8675, 0.4972], ["H", "2i", 0.2188, 0.7332, 0.3287], ["H", "2i", 0.1911, 0.6837, 0.5778], ["H", "2i", 0.2043, 0.182, 0.5126], ["H", "2i", 0.2069, 0.4363, 0.4706], ["H", "2i", 0.2817, 0.9897, 0.4726], ["H", "2i", 0.3006, 0.5168, 0.1905], ["H", "2i", 0.3305, 0.9383, 0.0773], ["H", "2i", 0.3384, 0.4721, 0.8296], ["H", "2i", 0.3272, 0.8997, 0.6654], ["H", "2i", 0.4434, 0.2042, 0.6783], ["H", "2i", 0.4197, 0.3352, 0.9717], ["H", "2i", 0.4257, 0.1142, 0.8521], ["Cl", "2i", 0.046, 0.1687, 0.9577], ["Cl", "2i", 0.0929, 0.017, 0.7178]], "relaxed_in": "r²SCAN+rVV10", "starting_structure": "a measured one from the Crystallography Open Database"}, "ground_state": {"method": "r²SCAN+rVV10", "program": "our DFT code", "energy_above_hull_meV_per_atom": 392, "magnetic_order": "ferromagnetic", "kind_of_order_is_decided_in_this_method": false}, "notes_on_the_results": {"notes": ["The basins leave out 3% of the cell, where the density is under 0.001 electrons per bohr³.", "The remaining notes are on the crystal's structure and ground state.", "Its volume ends 5% smaller than in the measured structure from which it began. The calculation leaves out thermal and zero-point expansion.", "The magnetic order is undecided, since the lowest states are too close to rank with confidence.", "The gap depends on the order: in r²SCAN+rVV10 and on the same k-points, another state, with opposed spins and no net moment, has a gap that is 0.15 eV wider."]}, "run_times": {"this_property": ["Our DFT code, r²SCAN+rVV10 single point with Bader charges (80 atoms, 48 k-points, spin-polarised): 2.9 min on 16 vCPUs (AMD EPYC)."]}}